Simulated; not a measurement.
{"formula": "CuSn2", "space_group": "I4/mcm", "property": "optical response and colour of a metal", "method": {"name": "r²SCAN", "program": "dft", "known_error": "In our tests on 21 metals, its reflectance near 633 nm missed the measured one by 4 percentage points in the median, but by 19 to 28 in copper, TiN and AuAl₂, and in an earlier test by 38 in VN."}, "notes": ["The spectrum is that of independent particles, without local fields or spin–orbit coupling. The free electrons' damping isn't calculated, but taken as 0.1 eV. The transitions between bands are smeared by 0.1 eV, and their lifetimes, which would smooth peaks and dips, are left out.", "A reflectance is a flat surface's at normal incidence, and the colour is that of its mirror reflection in daylight. They and ε are means over polarisations. The film is free-standing and has that mean ε, and the sunlight is AM1.5G. The sphere is far smaller than the wavelength, and a value for a range is a mean over photon energy.", "r²SCAN puts the filled d bands of Cu too high, so any transitions from them begin too low, in a true metal by some tenths of an eV.", "The lowest plasmon is taken as the first energy at which ε₁ rises through zero with an ε₂ under 2, or under 5 if that zero is sharp. The strongest peak of energy loss can lie far higher. Over 8 eV ε₁ often grazes zero, so the plasmon can be many eV wide, and another zero could have counted. Its energy hasn't been tested against measurement.", "The remaining notes are on the crystal's structure and ground state.", "r²SCAN puts grey tin, the reference for Sn, about 0.1 eV per atom too far below white tin, the metal (against the real difference in Mehl et al., arXiv:2010.07168). So a metal's formation energy can be about 0.1 eV too high for each Sn atom, as our fit to measured intermetallics also finds, with a wide scatter. That changes its energy above the hull only where elemental Sn is a competing phase."], "caution": "The crystal's structure or ground state is in some doubt; see the notes after the results.", "values": {"unscreened_plasma_energy_of_free_electrons_eV": 7.81, "least_unscreened_plasma_energy_over_polarisations_eV": 7.67, "polarisation_of_plasmon_and_onset": "none, as they are those of the mean ε", "lowest_plasmon_eV": 13.63, "interband_onset_eV": null, "reflectance_percent": {"450 nm": 80, "550 nm": 82, "633 nm": 81, "650 nm": 81}, "permittivity_at_633_nm": {"ε1": -33, "ε2": 32}, "interband_ε2": {"0.5 eV": 167, "0.75 eV": 106, "1 eV": 62, "1.25 eV": 56, "1.5 eV": 49, "2 eV": 30, "3 eV": 11, "5 eV": 3.8}, "plasmonic_quality_−ε1/ε2_at_633_nm": 1.0, "colour_CIELAB": {"L*": 92, "a*": 0, "b*": 1, "C*": 1}, "sunlight_absorbed_by_an_opaque_piece_percent": 18, "daylight_through_a_10_nm_film_percent": 11, "width_of_hyperbolic_range_eV": 0.0, "absorption_of_a_small_sphere_in_water_um2_per_um3": {"400 to 700 nm": 6.4, "700 to 1350 nm": 1.8}, "mean_interband_ε2_from_800_to_2500_nm": 83}, "structure": {"cell": {"a": 6.774, "c": 5.434}, "sites": [["Cu", "4a", 0, 0, 0.25], ["Sn", "8h", 0.164, 0.664, 0]], "relaxed_in": "r²SCAN", "starting_structure": "a calculated one from the Alexandria database"}, "ground_state": {"method": "r²SCAN", "program": "dft", "energy_above_hull_meV_per_atom": 156, "magnetic_order": "none"}, "notes_on_the_results": {"notes": ["The free electrons' plasma energy is 7.81 eV (7.9 across c and 7.7 along c). With the transitions between bands, the lowest plasmon lies at 13.63 eV, where the mean ε₁ rises through zero and ε₂, with the free electrons' part, is 0.37.", "Up to 8 eV, the mean ε₂ of the transitions between bands has a local peak of 170 at 0.5 eV. It is already over 1 at 0.3 eV, the lowest energy that is looked at, so no onset is given. A clear window, in which it stays under 1 just above the plasmon, is looked for only where the plasmon lies under 5 eV.", "The absorption of a small sphere of it in water has no strong, clear peak between 0.5 and 5 eV, but rises to 66 μm² per μm³ by 5 eV. The sphere's plasmon needs ε₁ near −3.5 and a small ε₂.", "The remaining notes are on the crystal's structure and ground state.", "Another structure of this formula, one from Alexandria in space group R-3m, lies 63 meV per atom below the crystal."]}, "run_times": {"this_property": ["r²SCAN single point with independent-particle optics (6 atoms, 8×8×8 k-mesh, 87 bands, k·p interpolation between the k-points): 74 s on 4 vCPUs (Intel Xeon)."]}}